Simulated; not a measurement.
{"formula": "C18H16O3", "space_group": "P-1", "property": "electric field gradients and quadrupole couplings", "method": {"name": "r²SCAN+rVV10", "program": "dft", "known_error": "In our tests on 74 crystals, 83 quadrupole couplings of various elements lay typically 10% from the measured ones, and within 25% four times in five, though small ones can be far off."}, "notes": ["The gradients are for atoms at rest. Vzz is the tensor's principal value of largest size. A coupling is the size of eQVzz/h, for the isotope's tabulated quadrupole moment Q (Stone, IAEA, INDC(NDS)-0833, 2021). A site's number counts its element's sites in the structure's order.", "Our tests had no ²H. Where water or a CH₃, NH₃ or NH₄ group turns, a measured coupling is an average, and can be far smaller.", "The remaining notes are on the crystal's structure and ground state.", "In a crystal of molecules, the gap in r²SCAN+rVV10 was typically 35 to 45% narrower than by G₀W₀ in our tests."], "caution": "Some of these results are doubtful; see the notes after them.", "structure": {"cell": {"a": 8.503, "b": 8.943, "c": 9.973, "alpha": 99.79, "beta": 110.85, "gamma": 100.45}, "sites": [["C", "2i", -0.0015, 0.1991, 0.1255], ["C", "2i", 0.0496, 0.6604, 0.8577], ["C", "2i", 0.0231, 0.4496, 0.2794], ["C", "2i", 0.1224, 0.1733, 0.2477], ["C", "2i", 0.1474, 0.4208, 0.4002], ["C", "2i", 0.1891, 0.1951, 0.7657], ["C", "2i", 0.2353, 0.8366, 0.6027], ["C", "2i", 0.1989, 0.2823, 0.3848], ["C", "2i", 0.2402, 0.9711, 0.3445], ["C", "2i", 0.2186, 0.293, 0.901], ["C", "2i", 0.2759, 0.0071, 0.6073], ["C", "2i", 0.2798, 0.0685, 0.4931], ["C", "2i", 0.3094, 0.1126, 0.752], ["C", "2i", 0.3332, 0.2426, 0.5075], ["C", "2i", 0.3713, 0.315, 0.0258], ["C", "2i", 0.4125, 0.4329, 0.1676], ["C", "2i", 0.4586, 0.128, 0.8779], ["C", "2i", 0.511, 0.7708, -0.0119], ["H", "2i", -0.0169, 0.5576, 0.2919], ["H", "2i", 0.0582, 0.8876, 0.9803], ["H", "2i", 0.0717, 0.1819, 0.6686], ["H", "2i", 0.1458, 0.6385, 0.9529], ["H", "2i", 0.1496, 0.8121, 0.6602], ["H", "2i", 0.1787, 0.7607, 0.4908], ["H", "2i", 0.1217, 0.3535, 0.9101], ["H", "2i", 0.2068, 0.5059, 0.5073], ["H", "2i", 0.3566, 0.8073, 0.6624], ["H", "2i", 0.3453, 0.3094, 0.6144], ["H", "2i", 0.3918, 0.7567, 0.8926], ["H", "2i", 0.2963, 0.4642, 0.1729], ["H", "2i", 0.4206, 0.7557, 0.4359], ["H", "2i", 0.4968, 0.4593, 0.8257], ["H", "2i", 0.4734, 0.3911, 0.2653], ["H", "2i", 0.4466, 0.9358, 0.1297], ["O", "2i", 0.1715, 0.0341, 0.2279], ["O", "2i", 0.2622, 0.8412, 0.3127], ["O", "2i", 0.4948, 0.2814, 0.491]], "relaxed_in": "r²SCAN+rVV10", "starting_structure": "a measured one from the Crystallography Open Database"}, "values": {"sites": {"C1": {"Vzz_1e21_V_per_m2": 2.58, "asymmetry": 0.23}, "C2": {"Vzz_1e21_V_per_m2": 2.99, "asymmetry": 0.08}, "C3": {"Vzz_1e21_V_per_m2": 2.66, "asymmetry": 0.11}, "C4": {"Vzz_1e21_V_per_m2": -3.87, "asymmetry": 0.62}, "C5": {"Vzz_1e21_V_per_m2": 2.94, "asymmetry": 0.15}, "C6": {"Vzz_1e21_V_per_m2": 2.55, "asymmetry": 0.28}, "C7": {"Vzz_1e21_V_per_m2": 1.0, "asymmetry": 0.58}, "C8": {"Vzz_1e21_V_per_m2": 2.12, "asymmetry": 0.32}, "C9": {"Vzz_1e21_V_per_m2": -3.7, "asymmetry": 0.65}, "C10": {"Vzz_1e21_V_per_m2": 2.71, "asymmetry": 0.18}, "C11": {"Vzz_1e21_V_per_m2": 4.0, "asymmetry": 0.18}, "C12": {"Vzz_1e21_V_per_m2": -1.43, "asymmetry": 0.53}, "C13": {"Vzz_1e21_V_per_m2": 2.13, "asymmetry": 0.57}, "C14": {"Vzz_1e21_V_per_m2": 3.19, "asymmetry": 0.38}, "C15": {"Vzz_1e21_V_per_m2": 3.22, "asymmetry": 0.21}, "C16": {"Vzz_1e21_V_per_m2": 0.81, "asymmetry": 0.37}, "C17": {"Vzz_1e21_V_per_m2": 2.83, "asymmetry": 0.14}, "C18": {"Vzz_1e21_V_per_m2": 2.74, "asymmetry": 0.16}, "H1": {"Vzz_1e21_V_per_m2": 2.93, "asymmetry": 0.07, "isotope": "2H", "quadrupole_coupling_size_MHz": 0.202, "highest_NQR_line_MHz": 0.155}, "H2": {"Vzz_1e21_V_per_m2": 2.83, "asymmetry": 0.07, "isotope": "2H", "quadrupole_coupling_size_MHz": 0.195, "highest_NQR_line_MHz": 0.15}, "H3": {"Vzz_1e21_V_per_m2": 2.88, "asymmetry": 0.06, "isotope": "2H", "quadrupole_coupling_size_MHz": 0.199, "highest_NQR_line_MHz": 0.152}, "H4": {"Vzz_1e21_V_per_m2": 2.85, "asymmetry": 0.06, "isotope": "2H", "quadrupole_coupling_size_MHz": 0.197, "highest_NQR_line_MHz": 0.151}, "H5": {"Vzz_1e21_V_per_m2": 2.77, "asymmetry": 0.04, "isotope": "2H", "quadrupole_coupling_size_MHz": 0.192, "highest_NQR_line_MHz": 0.146}, "H6": {"Vzz_1e21_V_per_m2": 2.83, "asymmetry": 0.03, "isotope": "2H", "quadrupole_coupling_size_MHz": 0.196, "highest_NQR_line_MHz": 0.149}, "H7": {"Vzz_1e21_V_per_m2": 2.87, "asymmetry": 0.07, "isotope": "2H", "quadrupole_coupling_size_MHz": 0.199, "highest_NQR_line_MHz": 0.152}, "H8": {"Vzz_1e21_V_per_m2": 2.88, "asymmetry": 0.08, "isotope": "2H", "quadrupole_coupling_size_MHz": 0.199, "highest_NQR_line_MHz": 0.153}, "H9": {"Vzz_1e21_V_per_m2": 2.73, "asymmetry": 0.04, "isotope": "2H", "quadrupole_coupling_size_MHz": 0.188, "highest_NQR_line_MHz": 0.143}, "H10": {"Vzz_1e21_V_per_m2": 2.66, "asymmetry": 0.03, "isotope": "2H", "quadrupole_coupling_size_MHz": 0.184, "highest_NQR_line_MHz": 0.139}, "H11": {"Vzz_1e21_V_per_m2": 2.87, "asymmetry": 0.06, "isotope": "2H", "quadrupole_coupling_size_MHz": 0.198, "highest_NQR_line_MHz": 0.152}, "H12": {"Vzz_1e21_V_per_m2": 2.8, "asymmetry": 0.03, "isotope": "2H", "quadrupole_coupling_size_MHz": 0.193, "highest_NQR_line_MHz": 0.147}, "H13": {"Vzz_1e21_V_per_m2": 3.58, "asymmetry": 0.16, "isotope": "2H", "quadrupole_coupling_size_MHz": 0.247, "highest_NQR_line_MHz": 0.196}, "H14": {"Vzz_1e21_V_per_m2": 2.76, "asymmetry": 0.03, "isotope": "2H", "quadrupole_coupling_size_MHz": 0.191, "highest_NQR_line_MHz": 0.145}, "H15": {"Vzz_1e21_V_per_m2": 2.74, "asymmetry": 0.03, "isotope": "2H", "quadrupole_coupling_size_MHz": 0.189, "highest_NQR_line_MHz": 0.143}, "H16": {"Vzz_1e21_V_per_m2": 2.85, "asymmetry": 0.07, "isotope": "2H", "quadrupole_coupling_size_MHz": 0.197, "highest_NQR_line_MHz": 0.151}, "O1": {"Vzz_1e21_V_per_m2": 15.6, "asymmetry": 0.36, "Vzz_axis": "at 30° to its shortest bond (to C)", "isotope": "17O", "quadrupole_coupling_size_MHz": 9.66, "highest_NQR_line_MHz": 2.83}, "O2": {"Vzz_1e21_V_per_m2": -14.7, "asymmetry": 0.09, "Vzz_axis": "at 88° to its shortest bond (to C)", "isotope": "17O", "quadrupole_coupling_size_MHz": 9.1, "highest_NQR_line_MHz": 2.72}, "O3": {"Vzz_1e21_V_per_m2": -16.7, "asymmetry": 0.95, "Vzz_axis": "at 89° to the line to its nearest atom, an H", "isotope": "17O", "quadrupole_coupling_size_MHz": 10.3, "highest_NQR_line_MHz": 2.76}}}, "ground_state": {"method": "r²SCAN+rVV10", "program": "dft", "energy_above_hull_meV_per_atom": 189, "magnetic_order": "none"}, "notes_on_the_results": {"notes": ["By Löwdin's projections, O1's p orbital along the axis of Vzz holds 1.27 electrons, and the two across it 1.70 each on average; O2's p orbital along the axis of Vzz holds 1.81 electrons, and the two across it 1.47 each on average; O3's p orbital along the axis of Vzz holds 1.92 electrons, and the two across it 1.49 each on average. These counts move charge from anions to cations, so they compare only between sites with like neighbours, and to about 0.03 electron. In our tests such counts followed large changes of a gradient, but not always those of about 10%.", "Where the asymmetry is near 1, Vzz's sign and axis say little.", "The remaining notes are on the crystal's structure and ground state.", "The crystal's relaxation moved far from the starting structure.", "Its volume ends 9% smaller and its cell's a ends 6% shorter than in the measured structure from which it began. The calculation leaves out thermal and zero-point expansion."]}, "run_times": {"this_property": ["r²SCAN+rVV10 single point with electric field gradients (74 atoms, 72 k-points): 33 s on 16 vCPUs (AMD EPYC).", "r²SCAN+rVV10 single point (74 atoms, 72 k-points): 40 s on 16 vCPUs (AMD EPYC).", "Together these used 19 vCPU-minutes."]}}